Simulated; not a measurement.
{"formula": "Y2CoRu3", "space_group": "R-3m", "property": "Mössbauer parameters", "of": {"nucleus": "99Ru"}, "method": {"name": "r²SCAN", "program": "dft", "known_error": "In our tests its isomer shifts missed 11 measured ones by 0.06 mm/s on average, of a range of 1.9."}, "notes": ["The parameters are for atoms at rest. Velocities are for the γ ray of 89.4 keV. The coupling is eQVzz, for the excited level's tabulated quadrupole moment Q of +231 mb (Stone, IAEA, INDC(NDS)-0833, 2021).", "The hyperfine field rests on the calculated magnetic order, leaves out its orbital and dipolar parts, which can be as large, and isn't given as a value. In our tests on two oxides, with parallel spins, it was 0.9 and 2.9 times the measured one.", "The isomer shift is against Ru metal, from the density at the nucleus by a straight line that is fitted to the measured shifts of 11 sites. Four of those are complex ions, which we calculated in salts of our own choice. We haven't compared this nucleus's calculated couplings with measured ones.", "The gradients are those of the magnetic state, whose order, uneven filling of the orbitals or slight distortion can give a site a gradient or an asymmetry that the structure's symmetry forbids.", "The remaining notes are on the crystal's structure and ground state.", "r²SCAN puts the magnetic metals Cr, Fe and Co too low in energy beside many of their compounds, so one that has been made can seem unstable, most of all where that element is among its competing phases.", "r²SCAN can give a metal moments that are too large, or that the real one lacks, and can choose the wrong order."], "structure": {"cell": {"a": 5.273, "c": 12.816}, "sites": [["Y", "6c", 0, 0, 0.3756], ["Co", "3a", 0, 0, 0], ["Ru", "9d", 0.5, 0, 0.5]], "relaxed_in": "r²SCAN", "starting_structure": "a calculated one from the Materials Project"}, "values": {"sites": {"Ru": {"isomer_shift_mm_per_s": 0.17, "quadrupole_coupling_mm_per_s": 0.29, "Vzz_1e21_V_per_m2": 3.77, "asymmetry": 0.39, "Vzz_axis": "at 59° to its shortest bond (to Co)", "contact_hyperfine_field_T": null}}}, "ground_state": {"method": "r²SCAN", "program": "dft", "energy_above_hull_meV_per_atom": 12, "magnetic_order": "ferromagnetic"}, "notes_on_the_results": {"notes": ["At Ru the calculation gives a contact hyperfine field of +1.3 T, counted as positive along the crystal's net spin moment.", "By Löwdin's projections, Ru's d orbitals hold 7.37 electrons, and dxy + dx²−y² − (dxz + dyz)/2 − dz² is −0.10, with z along the axis of Vzz. These counts move charge from anions to cations, so they compare only between sites with like neighbours, and to about 0.03 electron. A positive imbalance makes Vzz more positive, but uneven p orbitals, which aren't counted, often outweigh it."]}, "run_times": {"this_property": ["r²SCAN single point with electric field gradients, 2 runs (6 atoms, spin-polarised): 32 s (12×12×12 k-mesh) and 69 s (16×16×16 k-mesh) on 16 vCPUs (AMD EPYC).", "r²SCAN single point (6 atoms, 1,024 k-points, spin-polarised): 55 s on 4 vCPUs (AMD EPYC).", "Together these used 31 vCPU-minutes."]}}